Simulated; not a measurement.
{"formula": "Np(BH4)3", "space_group": "Fm-3c", "property": "magnetic ground state among collinear orders", "method": {"name": "r²SCAN", "program": "dft", "known_error": "On compounds of Ce, Yb and the actinides in our tests, it told rightly whether a magnet has a net moment or is an antiferromagnet in 29 of 41, and gave moments to 30 of 43 that have no magnetic order."}, "notes": ["The moments are spins alone, and a site's is that within a sphere whose radius is about 0.4 of its atom's shortest bond.", "The values with spin–orbit coupling rest on a further run, with no atom moved and the spins started along c. All the others leave it out. A small change in an actinide's spin doesn't show that the coupling matters little.", "A partly filled 5f shell has several states in r²SCAN, and a calculation can end in one that is up to 0.1 eV per atom above the lowest, with another gap and another ranking of the magnetic orders.", "The moments on neptunium are the spins alone, without the orbital moment, which opposes the spin and is usually as large or larger. The real moments on neptunium, and their order, may be quite different, or they may vanish.", "r²SCAN puts the filled 5f levels of neptunium too high and the empty ones too low, so the real gap may be much wider than r²SCAN's.", "With spin–orbit coupling a gap in r²SCAN is usually too narrow, so it needn't be nearer the real one than the gap without."], "caution": "Some of these results are doubtful; see the notes after them.", "values": {"magnetic_order": "ferromagnetic", "kind_of_order_is_decided_in_this_method": true, "net_moment_μB_per_formula_unit": 4.0, "magnetisation_T": 0.26, "site_moments_μB": {"Np": 3.42}, "with_spin_orbit": {"sizes_of_spin_moments_μB": {"Np": 3.29}, "net_spin_moment_μB_per_formula_unit": 3.89}, "without_it_on_the_same_k_points": {"sizes_of_spin_moments_μB": {"Np": 3.42}, "net_spin_moment_μB_per_formula_unit": 4.0}, "list_of_orders": [{"order": "parallel spins", "energy_meV_per_magnetic_atom": 0}, {"order": "spins opposed in 1/6 of the Np–Np pairs at 5.65 Å", "energy_meV_per_magnetic_atom": 1.6}, {"order": "spins opposed in 1/3 of the Np–Np pairs at 5.65 Å", "energy_meV_per_magnetic_atom": 3.2}, {"order": "spins opposed in half of the Np–Np pairs at 5.65 Å", "energy_meV_per_magnetic_atom": 4.5}, {"order": "spins opposed in all of the Np–Np pairs at 5.65 Å", "energy_meV_per_magnetic_atom": 9.0}]}, "structure": {"cell": {"a": 11.307}, "sites": [["Np", "8b", 0, 0, 0], ["B", "24c", 0.25, 0, 0], ["H", "96i", 0, 0.0902, 0.1895]], "relaxed_in": "r²SCAN", "starting_structure": "a calculated one from the Alexandria database"}, "ground_state": {"method": "r²SCAN", "program": "dft", "energy_above_hull_meV_per_atom": 0}, "notes_on_the_results": {"notes": ["By their coarse meshes of k-points, the list's energies can be several meV off.", "This is the lowest state found from six collinear starts. The list's distances and energies, per Np, are from rougher runs with fewer k-points, on the structure relaxed from parallel spins. With the full k-points, and relaxed only where that promised a gain, the best other state of short period (spins opposed in 1/3 of the pairs at 5.65 Å) lies 3.2 meV per Np higher. An order that turns over less often, as with two layers up and two down, or unevenly, as with one spin in four, lies closer to parallel spins, at +1.6 meV per Np with the full k-points, but isn't counted as the best other state. The list leaves out further states, from +6.2 up."]}}